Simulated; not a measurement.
{"formula": "ZrTaVO6", "space_group": "P4_2nm", "property": "effective masses", "method": {"name": "r²SCAN+U without spin–orbit coupling or phonons, as the bare bands' conductivity masses, averaged over each edge's carriers at 300 K", "program": "The DFT code and BoltzTraP2 26.3.1"}, "notes": ["A carrier's mass is the harmonic mean over directions.", "The distance to the next band is the least at one k-point, among the states within 0.1 eV of the edge.", "The masses are averaged over magnetic domains.", "The moments are held in their order, which a real crystal may have lost at 300 K. Another order, even of nearly the same energy, can halve or double a heavy mass.", "These masses can depend strongly on the U, and with the same U two codes differed by a quarter in one of our tests. Real carriers in such a crystal may hop as small polarons, which are left out.", "The remaining notes are on the crystal's structure and ground state.", "In our tests on oxides, the gap in r²SCAN with a U missed measured ones by 0.5 eV on average, and was about as often too wide as too narrow.", "r²SCAN+U can choose the wrong magnetic order, or give one to a crystal that really has none."], "caution": "Some of these results are doubtful; see the notes after them.", "structure": {"cell": {"a": 4.743, "c": 9.355}, "sites": [["Zr", "2a", 0, 0, 0], ["Ta", "2a", 0, 0, 0.3367], ["V", "2a", 0, 0, 0.67], ["O", "4c", 0.1898, 0.1898, 0.4998], ["O", "4c", 0.1983, 0.1983, 0.1783], ["O", "4c", 0.2034, 0.2034, 0.8324]], "relaxed_in": "r²SCAN+U (U = 1 eV on V)", "starting_structure": "a calculated one from the Alexandria database"}, "values": {"electron_mass_mₑ": 5.1, "electron_masses_by_direction_mₑ": {"in the ab plane": 7.8, "along c": 3.0}, "electron_density_of_states_mass_mₑ": 5.1, "effective_density_of_conduction_states_at_300_K_per_cm3": 2.9e+20, "distance_to_the_next_conduction_band_of_its_spin_eV": 0.01, "hole_mass_mₑ": 16, "hole_masses_by_direction_mₑ": {"in the ab plane": 13, "along c": 30}, "hole_density_of_states_mass_mₑ": 10, "effective_density_of_valence_states_at_300_K_per_cm3": 8.3e+20, "distance_to_the_next_valence_band_of_its_spin_eV": 0.0}, "ground_state": {"method": "r²SCAN+U", "program": "dft", "energy_above_hull_meV_per_atom": 35, "magnetic_order": "antiferromagnetic", "kind_of_order_is_decided_in_this_method": false}, "notes_on_the_results": {"notes": ["The gap of these bands, 1.51 eV, is well under HSE06's, 3.00, but HSE06 can overstate the gaps of such compounds, so either may be the nearer.", "The magnetic cell is twice as large as the crystal's primitive cell. That folds the bands, so the next band can be the same one, brought from another wavevector.", "The remaining notes are on the crystal's structure and ground state.", "The magnetic order is undecided, since the lowest states are too close to rank with confidence.", "The gap depends on the order: in r²SCAN+U and on the same k-points, another state, with a net moment of 2.0 μB per formula unit, has a gap that is 0.09 eV narrower."], "on_the_method": {"known_error": "We have no test on magnets or on bands as narrow as its electrons' and holes', whose masses depend strongly on the functional and the U, and whose real carriers often hop as small polarons."}}, "run_times": {"this_property": ["r²SCAN+U single point with band energies, 5 runs (36 atoms, 96 k-points, spin-polarised): from 1.9 min (bands at 52 k-points) to 6.1 min (bands at 269 k-points) on 16 vCPUs (AMD EPYC), summing to 21 min.", "BoltzTraP2, band interpolation and Boltzmann transport (36 atoms, 12 bands, 380 irreducible k-points): 5 s on 4 vCPUs (AMD EPYC).", "Together these used 5.6 vCPU-hours."]}}